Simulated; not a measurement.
{"formula": "Sr6Mg23", "space_group": "Fm-3m", "property": "surface energy and work function", "of": {"face": "(1 1 0)", "terminations": ["Sr2Mg11, with 2 Mg at 1.58 Å beneath it as cut", "2 Mg, with 2 Sr at 0.61 Å beneath it as cut"]}, "method": {"name": "r²SCAN on a slab", "program": "dft", "known_error": "In our r²SCAN tests, work functions were 0.2 eV too low on average and up to 0.7 (37 faces of 16 crystals), and five elements' mean surface energies within 21% of measurement; compounds' are untested."}, "notes": ["The surface stress is rough: in our test on one face of a metal, it went from 0.8 to 1.9 N/m with the mesh and the thickness.", "The cut breaks 20.4 Mg–Mg (3.05 to 3.64 Å), 12.8 Sr–Mg (3.61 to 3.78 Å) and 3.8 Sr–Sr (4.37 Å) bonds per nm², for the two new faces together.", "The slab's two sides differ, so its energy and stress are their means, and any pair of numbers is in the order of the terminations.", "The slab is bare and stoichiometric. A learned potential (PET-OMat) chose its cut and starting positions, from which r²SCAN relaxed it, with its middle held. A reconstruction may have been missed, and no other thickness was tried."], "caution": "The crystal's structure or ground state is in some doubt; see the notes after the results.", "structure": {"cell": {"a": 14.894}, "sites": [["Sr", "24e", 0.2925, 0, 0], ["Mg", "4a", 0, 0, 0], ["Mg", "24d", 0, 0.25, 0.25], ["Mg", "32f", 0.1223, 0.1223, 0.1223], ["Mg", "32f", 0.3248, 0.3248, 0.3248]], "relaxed_in": "r²SCAN", "starting_structure": "a measured one from the Crystallography Open Database", "slab": {"atoms": 58, "thickness_A": 10.5, "surface_cell": {"a": 10.53, "b": 14.89, "gamma": 90.0}}}, "values": {"mean_surface_energy_J_per_m2": 0.69, "work_function_eV": [3.39, 3.23], "mean_tensile_surface_stress_averaged_over_directions_N_per_m": 0.3, "outer_atoms_move_out_from_slab_middle_A": [{"Mg": {"least": -0.13, "greatest": 0.05}, "Sr": 0.02}, {"Mg": -0.14}]}, "ground_state": {"method": "r²SCAN", "program": "dft", "energy_above_hull_meV_per_atom": 0, "magnetic_order": "none"}, "notes_on_the_results": {"notes": ["Another cut of this face gives 0.69 J/m², as the mean of its two sides.", "Another cut of this face gives 0.79 J/m².", "The remaining notes are on the crystal's structure and ground state.", "The crystal's relaxation moved far from the starting structure."]}, "run_times": {"this_property": ["The learned potential PET-OMat, first guess at the structure, which DFT may not use (29 atoms): 7 s on 4 vCPUs (Intel Xeon).", "The learned potential PET-OMat, screening and relaxations of candidate slabs, 4 runs: from 37 s (at most 112 atoms, 1 face) to 2.1 min (at most 200 atoms, 4 faces) on 16 vCPUs (AMD EPYC), summing to 5.1 min.", "r²SCAN relaxation in a fixed cell, 2 runs (58 atoms, 16 k-points, cell with vacuum): 5 s (5 steps) and 6 s (4 steps) on one H100 GPU.", "r²SCAN relaxation in a fixed cell, 5 runs (58 atoms, cell with vacuum): from 26 s (16 k-points, 4 steps) to 89 s (12 k-points, 4 steps) on 16 vCPUs, summing to 6.0 min.", "r²SCAN single point, 6 runs: from 2.0 min (58 atoms, 36 k-points, cell with vacuum) to 5.1 min (29 atoms, 312 k-points) on 4 vCPUs, summing to 23 min.", "r²SCAN single point, 4 runs (58 atoms, cell with vacuum): from 74 s (36 k-points) to 99 s (24 k-points) on 16 vCPUs (AMD EPYC), summing to 5.5 min.", "Together these used 6.0 vCPU-hours and 11 s of an H100.", "These runs were for 7 cuts of its faces together."]}}